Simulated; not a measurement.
{"formula": "CdZnSeS", "space_group": "R3m", "property": "Seebeck coefficient against doping and temperature", "of": {"carriers": "electrons"}, "method": {"name": "Boltzmann equation at a constant relaxation time, on HSE06's bands with spin–orbit coupling, as our own script fitted them to its levels and r²SCAN's", "program": "The DFT code and BoltzTraP2 26.3.1", "known_error": "In our tests on 16 doped crystals with gaps under 1 eV in r²SCAN, it missed 66 measured coefficients by 20 μV/K in the median, and nine in ten by under 70."}, "notes": ["BoltzTraP2 interpolated the bands from 127 k-points that symmetry leaves distinct, and misses further points near the edges by about 1 meV.", "Each mass is that of one parabolic band with as many electrons and the same conductivity or Seebeck coefficient.", "The values without an axis are for grains of all orientations side by side.", "While one sign of carrier conducts, the coefficient depends on how the relaxation time changes with energy, and not on its length. The second set of values has scattering in proportion to the density of states, which in doped crystals missed measurements by more, nearly always falling short, and sometimes had the wrong sign.", "The highest power factor is sought among the dopings of 10¹⁷ to 10²¹ per cm³ that give the coefficient the carriers' own sign, and leave the Fermi level within 0.5 eV of the gap.", "Doping only moves the Fermi level in the static crystal's bands, which is crude at 10²¹ per cm³. Phonon drag and polarons are left out, and whether the crystal can be so doped or so heated isn't calculated.", "The remaining notes are on the crystal's structure and ground state.", "The gap in r²SCAN is typically 20 to 30% too narrow, by our tests."], "caution": "Some of these results are doubtful; see the notes after them.", "values": {"net_doping_per_cm3": [1e+18, 1e+19, 1e+20, 1e+21], "seebeck_coefficient_microvolt_per_K": {"300 K": [-257, -96, -26, null], "600 K": [-348, -165, -51, null], "900 K": [-403, -214, -76, null]}, "seebeck_coefficient_with_scattering_by_density_of_states_microvolt_per_K": {"300 K": [-208, -61, -8, null], "600 K": [-293, -116, -18, null], "900 K": [-345, -158, -31, null]}, "seebeck_coefficient_by_axis_microvolt_per_K": {"a": {"300 K": [-257, -96, -26, null], "600 K": [-347, -165, -51, null], "900 K": [-403, -214, -76, null]}, "c": {"300 K": [-258, -97, -26, null], "600 K": [-348, -166, -51, null], "900 K": [-404, -215, -76, null]}}, "conductivity_over_relaxation_time_1e18_per_ohm_m_s": {"300 K": [0.17, 1.6, 12, null], "600 K": [0.16, 1.5, 12, null], "900 K": [0.15, 1.5, 12, null]}, "conductivity_over_relaxation_time_by_axis_1e18_per_ohm_m_s": {"a": {"300 K": [0.17, 1.6, 12, null], "600 K": [0.16, 1.5, 12, null], "900 K": [0.15, 1.5, 12, null]}, "c": {"300 K": [0.17, 1.6, 12, null], "600 K": [0.16, 1.5, 12, null], "900 K": [0.15, 1.5, 12, null]}}, "undoped_seebeck_coefficient_microvolt_per_K": {"900 K": -567}, "undoped_seebeck_coefficient_with_scattering_by_density_of_states_microvolt_per_K": {"900 K": -841}, "undoped_seebeck_coefficient_by_axis_microvolt_per_K": {"a": {"900 K": -447}, "c": {"900 K": -870}}, "undoped_conductivity_over_relaxation_time_1e18_per_ohm_m_s": {"900 K": 0.00039}, "undoped_conductivity_over_relaxation_time_by_axis_1e18_per_ohm_m_s": {"a": {"900 K": 0.00042}, "c": {"900 K": 0.00033}}, "undoped_carriers_of_each_sign_per_cm3": {"900 K": 2100000000000000.0}, "fermi_level_above_the_conduction_band_bottom_eV": {"300 K": [-0.01, 0.1, 0.41, null], "600 K": [-0.08, 0.07, 0.4, null], "900 K": [-0.17, 0.03, 0.39, null]}, "conductivity_mass_in_electron_masses": {"300 K": [0.16, 0.17, 0.23, null], "600 K": [0.17, 0.18, 0.23, null], "900 K": [0.19, 0.19, 0.24, null]}, "seebeck_mass_in_electron_masses": {"300 K": [0.16, 0.16, 0.18, null], "600 K": [0.16, 0.16, 0.19, null], "900 K": [0.17, 0.17, 0.19, null]}, "highest_power_factor_over_relaxation_time_1e10_W_per_m_K2_s": {"300 K": 1.6, "600 K": 4.3, "900 K": 7.7}, "doping_at_that_power_factor_per_cm3": {"300 K": 5e+18, "600 K": 2e+19, "900 K": 3e+19}, "seebeck_coefficient_at_that_power_factor_microvolt_per_K": {"300 K": -132, "600 K": -134, "900 K": -136}, "gap_of_these_bands_eV": 1.49}, "structure": {"cell": {"a": 4.045, "c": 20.293}, "sites": [["Cd", "3a", 0, 0, 0], ["Zn", "3a", 0, 0, 0.4908], ["Se", "3a", 0, 0, 0.6111], ["S", "3a", 0, 0, 0.1246]], "relaxed_in": "r²SCAN", "starting_structure": "a calculated one from the Alexandria database"}, "ground_state": {"method": "r²SCAN", "program": "dft", "energy_above_hull_meV_per_atom": 86, "magnetic_order": "none"}, "notes_on_the_results": {"notes": ["The bands are r²SCAN's, corrected by a fit to HSE06's own levels at 59 k-points. Near the edges the fit misses a point that is left out of it by about 1 meV, on average.", "The bands have a gap of 1.49 eV, against a gap of 0.99 eV in r²SCAN with spin–orbit coupling.", "Within 0.3 eV of their bottom, the conduction bands have minima at Γ (one valley).", "The undoped values hang on the gap, and the coefficient above all on the assumption that electrons and holes have the same relaxation time. At 900 K they hold only for a perfect crystal, since a real one's defects can outnumber so few carriers. At 900 K the coefficient can be tens of μV/K off, since the sums count no state over 18 kT from the Fermi level. At 300 and 600 K the gap is too wide for the sums to give them.", "A null Seebeck coefficient at one doping is where the Fermi level would lie over 0.5 eV beyond the gap, which wasn't calculated."]}, "run_times": {"this_property": ["r²SCAN+SOC single point with band energies, 6 runs (4 atoms, 108 k-points): from 9 s (bands at 3 k-points) to 18 s (bands at 58 k-points) on 4 vCPUs, summing to 79 s.", "Gaussian-process model of a hybrid's correction to the bands, 3 runs: 1 to 2 s each on 4 vCPUs (AMD EPYC), summing to 5 s.", "HSE06+SOC single point with band energies, 2 runs (4 atoms, 75 k-points, light settings): 85 s (bands at 27 k-points) and 86 s (bands at 20 k-points) on 16 vCPUs (AMD EPYC).", "BoltzTraP2, band interpolation and Boltzmann transport (4 atoms, 8 bands, 127 irreducible k-points): 16 s on 4 vCPUs (AMD EPYC).", "BoltzTraP2, band interpolation and search for valleys (4 atoms, 8 bands, 127 irreducible k-points): 15 s on 4 vCPUs (AMD EPYC).", "Together these used 53 vCPU-minutes."]}}